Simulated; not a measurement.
{"film": "amorphous HfSiO₄", "guest": "Bi", "method": "Plane-wave PAW DFT in our DFT code, at Γ, in fixed periodic cells with one added atom of the guest. Many starts were proposed by a learned potential, and r²SCAN found every structure here, with a cutoff of 330 eV, coarse grids and a held total spin. Energies are single points at those structures, with a free spin and the program's search for lower electronic states, in r²SCAN, r²SCAN+rVV10 and PBEsol at 570 eV, and in HSE06 and DD-PBE0 at 510 eV. (The cutoffs are smooth, and the program's warnings quote their upper ends, 10% higher.) Another method may prefer another site, spin or path than r²SCAN's. DD-PBE0 is PBE0 with 1/ε∞ of exact exchange, here 0.33. A full shell with a wide gap was tested for a magnetic state only in r²SCAN. There is no spin–orbit coupling, and no thermal or zero-point term. A cell's highest filled and lowest empty Kohn–Sham levels are given where they lie at the guest, shifted for its images, which can put them outside the gap.", "cells": "The film is modelled by 6 periodic cells, with no surface, which were chosen from 8 for a low energy, a wide gap and few dangling bonds. First the learned potential PET-MAD-S 1.6 quenched them from the melt at a median rate of about 70 K/ps, with springs to keep hot anions from pairing. r²SCAN, in an earlier build of our DFT code, then aged each by keeping whichever of over 100 local disturbances lowered it, and r²SCAN+rVV10 relaxed it to zero stress. This record uses 3 of them.", "check_against_measurements": "We found no measured energy of solution or charge level to check these against. Ten ions' bonds in silica, two silicate glasses and As₂Se₃ were a mean of 3.7% from those in X-ray absorption, and mostly too long, which missed our mark of 3%. The measured ions have compensating charges nearby, which these lack, and six are in a glass of another composition.", "known_errors": "Cells scatter by a median 0.14 eV, and in 10 trials another seed's first search moved the stablest energy by a mean of 0.15 eV (each about 6% of a typical one), and at worst by 0.65 eV. In cells four times as large, 9 energies at charge +1 moved by a mean of 0.02 eV (about 1%), 16 at +2 by 0.10 eV (2%), and 10 at higher charges by 0.25 eV (5%), and at worst by 0.53 eV. About a tenth of charged sites have a potential that is centred away from the guest, and can be further off. VASP's r²SCAN, at the same structures, differed from 21 energies of solution by a mean of 0.04 eV (1.5%). A search twice as hard found a site over 0.1 eV lower for 16 of 81 charges, and ended that much higher for 3. Real films have rarer and deeper sites, and other defects, than a few small cells do, and their density may differ.", "film_alone": {"atoms_in_a_cell": {"Hf": 18, "O": 72, "Si": 18}, "density_g_per_cm3": 5.52, "r²SCAN_permittivity_at_Γ_as_a_median_of_three_cells": {"static": 8.7, "optical": 3.03}, "gap_at_Γ_eV": {"r²SCAN": 4.81, "r²SCAN+rVV10": 4.77, "PBEsol": 4.25, "HSE06": 5.96, "DD-PBE0": 7.52}}, "definitions": "An energy of solution is that of moving one atom from its own crystal (rhombohedral Bi, relaxed in each semilocal method on a dense mesh), or from the vacuum, to the lowest site found in a cell. Any electrons go to or from the middle of that method's gap. A real contact sets another Fermi level, and each eV higher adds the charge × 1 eV, so a negative energy needn't mean that the metal dissolves. A charge is the whole cell's, and needn't be the guest's oxidation state. Its images are corrected by Kumagai and Oba's scheme. Charges from −1 to +4 were tried. A learned potential relaxed over 100 starts in a cell, in its voids and its bonds, and at each charge r²SCAN relaxed the lowest few and some others. In cell 1 r²SCAN also started from low sites found there for Hf, Ga and Rh. In cell 2 r²SCAN also started from low sites found there for Y, Sn and Cd. In cell 3 r²SCAN also started from low sites found there for In, Cd and Ag. The guest replaces no atom, so a slow reaction with the film could end lower. A charge has values only if r²SCAN leaves no loose electron, hole or spin in the film in at least half of the cells, though the film's own bonds may take up or give a pair of electrons. A level under 0 or over the gap lies in a band. Two of the film's atoms count as bonded up to 0.33 Å over their covalent radii's sum, unless both are Si, Ge, B or P and they share two or more N, O or C neighbours. A bond is listed as broken or made only if their distance also changes by over 0.5 Å, and a metal's contacts with metals, Si or Ge aren't listed.", "stablest_charge_at_mid-gap": {"r²SCAN": "+3", "r²SCAN+rVV10": "+3", "PBEsol": "+3", "HSE06": "+3", "DD-PBE0": "+3"}, "its_mean_energy_of_solution_eV": {"from_its_crystal": {"r²SCAN": 1.29, "r²SCAN+rVV10": 1.01, "PBEsol": 1.16}, "from_the_free_atom": {"r²SCAN": -0.99, "r²SCAN+rVV10": -1.54, "PBEsol": -1.74, "HSE06": -1.4, "DD-PBE0": -1.67}}, "references'_moments_μB": {"the_free_atom": 3.0}, "mean_charge_levels_over_the_valence_edge_eV": {"r²SCAN": {"+3/+2": 2.5, "+2/+1": 2.51, "+1/0": 3.13, "0/−1": 3.67}, "r²SCAN+rVV10": {"+3/+1": 2.5, "+1/0": 3.12, "0/−1": 3.64}, "PBEsol": {"+3/+1": 2.26, "+1/0": 3.07, "0/−1": 3.21}, "HSE06": {"+3/+2": 3.3, "+2/+1": 3.32, "+1/0": 3.97, "0/−1": 4.47}, "DD-PBE0": {"+3/+2": 4.16, "+2/+1": 4.22, "+1/0": 4.85, "0/−1": 5.37}}, "methods_agree_on": {"the_stablest_charge": true, "the_sign_from_its_crystal": true, "the_sign_from_the_free_atom": true}, "by_charge": {"−1": {"mean_from_its_crystal_eV": {"r²SCAN": 3.49, "r²SCAN+rVV10": 3.22, "PBEsol": 3.47}, "mean_from_the_free_atom_eV": {"r²SCAN": 1.21, "r²SCAN+rVV10": 0.67, "PBEsol": 0.57, "HSE06": 1.73, "DD-PBE0": 1.88}, "r²SCAN_lowest_sites": {"cell 1": {"from_its_crystal_eV": 3.75, "the_same_in_VASP_6.6.1_eV": 3.71, "charge_correction_in_that_eV": 0.13, "film's_bonds_changed": {"broken": {"Si–O": 1}}, "neighbours_Å": "Si 2.58", "guest's_Bader_charge_e": 0.26, "cell's_moment_μB": 2.0, "guest's_Hirshfeld_moment_μB": 1.37, "highest_filled_level": {"over_the_film's_valence_edge_eV": 3.84, "share_on_the_guest": 0.56}, "atoms_within_3.6_Å_of_the_guest_xyz": "Si -0.88 2.11 1.20; O 0.33 -0.18 -2.74; O -1.77 -0.71 2.01; O 2.32 -1.34 -1.66; O 0.47 2.48 2.06; O -2.54 -2.06 -0.19; O 2.85 0.59 1.61; O 0.88 -0.33 3.19; O 2.42 -2.18 1.00; O -1.09 3.27 0.06; O -1.64 1.65 -2.55; Si -1.00 0.44 -3.39; Si -2.57 -2.05 1.44"}, "cell 2": {"from_its_crystal_eV": 3.5, "charge_correction_in_that_eV": 0.12, "film's_bonds_changed": {"broken": {"Hf–O": 1}}, "neighbours_Å": "O 2.31, O 2.52, Hf 2.92, Hf 3.21, Hf 3.33", "guest's_Bader_charge_e": -0.16, "cell's_moment_μB": 0, "highest_filled_level": {"over_the_film's_valence_edge_eV": 2.92, "share_on_the_guest": 0.48}, "atoms_within_3.6_Å_of_the_guest_xyz": "O 2.00 1.06 -0.45; O -1.80 -1.29 1.21; Hf -0.23 -1.51 2.49; O -0.72 -2.68 -1.35; Hf -1.54 -1.19 -2.55; O -2.07 2.27 -0.99; O -3.03 -0.68 -1.08; Si -3.15 -0.78 0.55; Hf 1.21 -3.08 -0.36; Si 2.27 2.41 0.44; O 2.87 -1.70 0.25; O 0.37 2.52 -2.19; O -1.37 0.70 -3.02; O 1.64 -0.53 2.96; Si -1.19 2.15 -2.39; Hf 3.11 -0.56 -1.38; O 1.13 -2.75 1.77; O 1.91 -0.17 -3.04"}, "cell 3": {"from_its_crystal_eV": 3.23, "charge_correction_in_that_eV": 0.16, "film's_bonds_changed": {"broken": {"Hf–O": 1}}, "neighbours_Å": "O 2.52, Hf 2.88, Hf 3.05", "guest's_Bader_charge_e": -0.06, "cell's_moment_μB": 0, "highest_filled_level": {"over_the_film's_valence_edge_eV": 2.93, "share_on_the_guest": 0.48}, "lowest_empty_level": {"over_the_film's_valence_edge_eV": 4.52, "share_on_the_guest": 0.49}, "atoms_within_3.6_Å_of_the_guest_xyz": "O -1.17 -1.73 -1.41; Hf -2.60 -1.24 0.15; Hf 1.28 1.73 -2.17; O -0.25 1.59 2.65; Hf -1.85 0.00 -2.55; O 2.63 0.23 -1.77; O -1.85 2.56 0.36; O 0.86 -1.86 2.44; O 0.37 3.04 -0.92; O -1.79 -1.40 2.38; O -0.59 1.58 -3.02; O 2.46 1.94 1.50; O -3.32 -0.11 -1.21"}}}, "0": {"mean_from_its_crystal_eV": {"r²SCAN": 2.22, "r²SCAN+rVV10": 1.96, "PBEsol": 2.38}, "mean_from_the_free_atom_eV": {"r²SCAN": -0.06, "r²SCAN+rVV10": -0.58, "PBEsol": -0.53, "HSE06": 0.24, "DD-PBE0": 0.27}, "r²SCAN_lowest_sites": {"cell 1": {"from_its_crystal_eV": 2.15, "the_same_in_VASP_6.6.1_eV": 2.13, "film's_bonds_changed": {"broken": {"Si–O": 1}}, "neighbours_Å": "O 2.41, O 2.60, Si 2.65", "guest's_Bader_charge_e": 0.75, "cell's_moment_μB": 1.0, "guest's_Hirshfeld_moment_μB": 0.74, "highest_filled_level": {"over_the_film's_valence_edge_eV": 2.46, "share_on_the_guest": 0.65}, "lowest_empty_level": {"over_the_film's_valence_edge_eV": 4.11, "share_on_the_guest": 0.59}, "atoms_within_3.6_Å_of_the_guest_xyz": "O -1.39 -0.59 1.87; O 0.60 0.11 -2.53; Si -0.56 2.31 1.16; O -2.24 -1.95 -0.22; O 2.54 -1.15 -1.53; O 1.12 -0.26 3.01; Si -2.27 -1.96 1.42; O 0.79 2.55 2.03; O -1.40 1.81 -2.51; Si -0.73 0.60 -3.34; O -0.71 3.44 0.01; O 2.67 -2.07 1.05; O 3.13 0.69 1.56; Si 1.80 -0.94 -2.97"}, "cell 2": {"from_its_crystal_eV": 2.34, "film's_bonds_changed": {"broken": {"Hf–O": 4}, "made": {"Hf–O": 2}}, "neighbours_Å": "O 2.39, O 2.46, Hf 2.97", "guest's_Bader_charge_e": 0.46, "cell's_moment_μB": 1.0, "guest's_Hirshfeld_moment_μB": 0.66, "highest_filled_level": {"over_the_film's_valence_edge_eV": 2.79, "share_on_the_guest": 0.57}, "lowest_empty_level": {"over_the_film's_valence_edge_eV": 4.16, "share_on_the_guest": 0.49}, "atoms_within_3.6_Å_of_the_guest_xyz": "O -1.86 1.25 -0.83; O 1.49 -1.91 -0.38; O -0.14 -2.07 1.95; Hf -2.45 -0.81 -1.47; O 1.16 2.87 -0.19; O -1.35 1.20 2.57; Hf 0.00 -3.23 0.39; O 2.66 1.42 1.25; Si 1.47 -2.37 -1.92; O 1.18 -1.22 -2.99"}, "cell 3": {"from_its_crystal_eV": 2.19, "film's_bonds_changed": {"broken": {"Hf–O": 5}, "made": {"Hf–O": 1}}, "neighbours_Å": "O 2.37, O 2.38", "guest's_Bader_charge_e": 0.31, "cell's_moment_μB": 1.0, "guest's_Hirshfeld_moment_μB": 0.69, "highest_filled_level": {"over_the_film's_valence_edge_eV": 2.5, "share_on_the_guest": 0.63}, "lowest_empty_level": {"over_the_film's_valence_edge_eV": 3.94, "share_on_the_guest": 0.56}, "atoms_within_3.6_Å_of_the_guest_xyz": "O -1.22 -0.77 1.88; O 1.51 0.66 -1.72; Hf -0.67 -2.71 1.41; Hf 0.00 1.83 -2.55; O 0.48 2.04 2.44; Si 3.03 0.64 -1.15; O -3.18 -0.56 -1.11"}}}, "+1": {"mean_from_its_crystal_eV": {"r²SCAN": 1.5, "r²SCAN+rVV10": 1.23, "PBEsol": 1.43}, "mean_from_the_free_atom_eV": {"r²SCAN": -0.78, "r²SCAN+rVV10": -1.32, "PBEsol": -1.47, "HSE06": -0.75, "DD-PBE0": -0.81}, "r²SCAN_lowest_sites": {"cell 1": {"from_its_crystal_eV": 1.49, "the_same_in_VASP_6.6.1_eV": 1.46, "charge_correction_in_that_eV": 0.19, "film's_bonds_changed": {"broken": {"Hf–O": 4, "Si–O": 2}, "made": {"Hf–O": 5}}, "neighbours_Å": "O 2.20, O 2.26, O 2.54, O 2.73, Si 2.76", "guest's_Bader_charge_e": 1.53, "cell's_moment_μB": 0, "highest_filled_level": {"over_the_film's_valence_edge_eV": 0.91, "share_on_the_guest": 0.3}, "atoms_within_3.6_Å_of_the_guest_xyz": "O 0.77 1.90 -0.80; O -1.68 0.97 1.17; O 1.89 -1.37 -1.01; O 0.34 -2.59 0.79; Si 1.71 -0.05 2.17; O -2.68 -1.33 -0.41; O -0.09 -0.67 -3.17; Si 0.26 3.35 -0.36; O -2.36 0.39 -2.39; Si -1.43 2.35 1.97; O 2.76 -1.29 1.70; O -0.54 3.34 1.05; Si 3.06 -0.58 -1.80"}, "cell 2": {"from_its_crystal_eV": 1.59, "charge_correction_in_that_eV": 0.2, "film's_bonds_changed": {"broken": {"Hf–O": 4}, "made": {"Hf–O": 3}}, "neighbours_Å": "O 2.29, O 2.39, O 2.50, O 2.66", "guest's_Bader_charge_e": 1.01, "cell's_moment_μB": 0, "highest_filled_level": {"over_the_film's_valence_edge_eV": 1.35, "share_on_the_guest": 0.44}, "lowest_empty_level": {"over_the_film's_valence_edge_eV": 3.62, "share_on_the_guest": 0.47}, "atoms_within_3.6_Å_of_the_guest_xyz": "O 0.01 -1.81 1.40; O 1.47 -1.65 -0.91; O -1.57 1.35 -1.40; O -1.20 1.28 2.00; Hf -2.33 -0.66 -1.92; Hf 0.09 -3.13 -0.12; O 1.32 2.84 -0.77; O 2.82 1.48 0.75; O 1.91 -0.11 2.67; O -3.40 0.79 0.76; Si 2.41 1.35 2.31"}, "cell 3": {"from_its_crystal_eV": 1.41, "charge_correction_in_that_eV": 0.18, "film's_bonds_changed": {"broken": {"Hf–O": 1}}, "neighbours_Å": "O 2.31, O 2.32, O 2.45", "guest's_Bader_charge_e": 0.87, "cell's_moment_μB": 0, "highest_filled_level": {"over_the_film's_valence_edge_eV": 2.28, "share_on_the_guest": 0.61}, "lowest_empty_level": {"over_the_film's_valence_edge_eV": 4.4, "share_on_the_guest": 0.42}, "atoms_within_3.6_Å_of_the_guest_xyz": "O -1.56 -1.47 0.87; O 0.06 1.33 1.89; O 1.00 -0.11 -2.24; O 2.69 0.94 -0.50; Si 2.54 -0.13 -1.72; Hf -0.36 1.13 -3.11; Si 0.99 0.98 3.21; Si -2.77 -1.12 1.90"}}}, "+2": {"mean_from_its_crystal_eV": {"r²SCAN": 1.39, "r²SCAN+rVV10": 1.14, "PBEsol": 1.47}, "mean_from_the_free_atom_eV": {"r²SCAN": -0.89, "r²SCAN+rVV10": -1.41, "PBEsol": -1.43, "HSE06": -1.09, "DD-PBE0": -1.27}, "r²SCAN_lowest_sites": {"cell 1": {"from_its_crystal_eV": 1.51, "the_same_in_VASP_6.6.1_eV": 1.52, "charge_correction_in_that_eV": 0.8, "film's_bonds_changed": "none", "neighbours_Å": "O 2.31, O 2.32, O 2.46", "guest's_Bader_charge_e": 1.51, "cell's_moment_μB": 1.0, "guest's_Hirshfeld_moment_μB": 0.76, "highest_filled_level": {"over_the_film's_valence_edge_eV": 1.1, "share_on_the_guest": 0.67}, "lowest_empty_level": {"over_the_film's_valence_edge_eV": 2.86, "share_on_the_guest": 0.65}, "atoms_within_3.6_Å_of_the_guest_xyz": "O -1.22 1.76 0.88; O -1.60 0.20 -1.67; O 0.05 -1.66 -1.81; O 2.89 0.43 0.10; O 0.34 0.85 2.80; Si -1.19 -1.06 -2.66; Si -1.05 1.65 2.53; O 2.27 1.41 -2.19; O -0.22 2.52 -2.37; O 1.94 -2.82 -0.71; O 1.48 3.20 -0.47"}, "cell 2": {"from_its_crystal_eV": 1.12, "charge_correction_in_that_eV": 0.54, "film's_bonds_changed": {"broken": {"Hf–O": 5}, "made": {"Hf–O": 2}}, "neighbours_Å": "O 2.23, O 2.36, O 2.39, O 2.69", "guest's_Bader_charge_e": 1.47, "cell's_moment_μB": 1.0, "guest's_Hirshfeld_moment_μB": 0.72, "highest_filled_level": {"over_the_film's_valence_edge_eV": 1.88, "share_on_the_guest": 0.62}, "lowest_empty_level": {"over_the_film's_valence_edge_eV": 3.53, "share_on_the_guest": 0.59}, "atoms_within_3.6_Å_of_the_guest_xyz": "O -1.60 -1.52 -0.34; O -2.02 1.15 -0.42; O 1.04 -2.13 -0.34; O 0.90 2.51 -0.37; O 2.19 1.23 1.33; O -0.52 -2.25 2.14; O -1.74 1.05 2.56; Si 2.44 2.25 0.09; Hf -0.56 -3.26 0.50; Si 0.96 -2.60 -1.88; Hf -3.20 -0.53 -0.90; O 0.80 -1.45 -2.96; O 1.47 -0.45 3.22; Si 1.84 1.03 2.90"}, "cell 3": {"from_its_crystal_eV": 1.55, "charge_correction_in_that_eV": 0.75, "film's_bonds_changed": {"broken": {"Hf–O": 1}, "made": {"Hf–O": 1}}, "neighbours_Å": "O 2.19, O 2.24, O 2.45", "guest's_Bader_charge_e": 1.47, "cell's_moment_μB": 1.0, "guest's_Hirshfeld_moment_μB": 0.73, "highest_filled_level": {"over_the_film's_valence_edge_eV": 0.68, "share_on_the_guest": 0.65}, "lowest_empty_level": {"over_the_film's_valence_edge_eV": 2.33, "share_on_the_guest": 0.62}, "atoms_within_3.6_Å_of_the_guest_xyz": "O 0.10 1.27 1.78; O -1.47 -1.51 0.77; O 0.86 -0.12 -2.29; O 2.61 0.80 -0.56; Si 2.44 -0.21 -1.84; Si 1.03 0.93 3.10; Si -2.76 -1.19 1.75; O 2.76 -1.71 -1.34"}}}, "+3": {"mean_from_its_crystal_eV": {"r²SCAN": 1.29, "r²SCAN+rVV10": 1.01, "PBEsol": 1.16}, "mean_from_the_free_atom_eV": {"r²SCAN": -0.99, "r²SCAN+rVV10": -1.54, "PBEsol": -1.74, "HSE06": -1.4, "DD-PBE0": -1.67}, "r²SCAN_lowest_sites": {"cell 1": {"from_its_crystal_eV": 1.45, "the_same_in_VASP_6.6.1_eV": 1.49, "charge_correction_in_that_eV": 1.6, "film's_bonds_changed": {"broken": {"Hf–O": 1}, "made": {"Hf–O": 2}}, "neighbours_Å": "O 2.13, O 2.34, O 2.44, O 2.46, O 2.51", "guest's_Bader_charge_e": 2.09, "cell's_moment_μB": 0, "lowest_empty_level": {"over_the_film's_valence_edge_eV": 3.41, "share_on_the_guest": 0.43}, "atoms_within_3.6_Å_of_the_guest_xyz": "O 1.90 -0.87 -0.43; O 0.33 0.89 2.14; O 0.79 2.18 -0.76; O -0.26 -0.27 -2.43; O 0.22 -2.15 1.27; O -2.66 -0.99 0.32; O -2.44 0.75 -1.57; Si -1.46 0.79 -2.85; Si -0.70 2.24 2.44; Si 1.61 0.33 3.08; O -2.19 1.94 1.92; Si 3.29 -0.12 -1.19; Hf 2.27 -2.51 0.93; O 2.52 -0.86 2.36"}, "cell 2": {"from_its_crystal_eV": 0.91, "charge_correction_in_that_eV": 1.29, "film's_bonds_changed": {"broken": {"Hf–O": 6}, "made": {"Hf–O": 3}}, "neighbours_Å": "O 2.13, O 2.24, O 2.31, O 2.50, O 2.63", "guest's_Bader_charge_e": 2.07, "cell's_moment_μB": 0, "lowest_empty_level": {"over_the_film's_valence_edge_eV": 3.42, "share_on_the_guest": 0.45}, "atoms_within_3.6_Å_of_the_guest_xyz": "O -1.47 -1.26 -0.90; O -0.22 -1.80 1.33; O 1.16 -1.73 -1.01; O -1.77 1.36 -1.11; O -1.48 1.25 1.78; O 2.39 1.51 0.64; O 1.62 -0.17 2.42; O 1.11 2.62 -1.22; Hf -0.38 -3.10 -0.23; Si 2.12 1.31 2.22; Hf -3.01 -0.24 -1.64; Si 1.11 -2.24 -2.55"}, "cell 3": {"from_its_crystal_eV": 1.52, "charge_correction_in_that_eV": 1.57, "film's_bonds_changed": "none", "neighbours_Å": "O 2.20, O 2.23, O 2.26, O 2.42, O 2.69", "guest's_Bader_charge_e": 2.04, "cell's_moment_μB": 0, "lowest_empty_level": {"over_the_film's_valence_edge_eV": 3.14, "share_on_the_guest": 0.45}, "atoms_within_3.6_Å_of_the_guest_xyz": "O 0.77 -1.23 -1.66; O -0.34 1.27 -1.80; O -1.71 -1.33 -0.67; O 1.19 2.08 0.30; O 0.36 -2.02 1.74; O -2.76 0.73 0.50; O 2.93 0.28 1.00; Si -3.16 -0.66 -0.25; O -0.99 0.39 3.18; Hf 0.12 3.25 -0.98; Hf -0.76 -2.54 -2.15; Si 2.77 1.88 0.68; O 2.61 -2.23 0.45; Hf 0.28 0.34 -3.49; O 2.22 0.60 -2.76"}}}}, "charges_with_no_value": {"+4": "In r²SCAN a hole lies in the film, or in a new bond between its anions, in most or all of the cells."}, "run_times": ["relaxations with a learned potential, and not DFT, 36 runs (109 atoms): 3 to 23 s each on one shared H100.", "relaxations at each charge, in r²SCAN at the searches' cutoff, in our DFT code, 3 runs (109 atoms): 172 to 250 s each on one H100.", "relaxations at each charge, in r²SCAN at the searches' cutoff, in our DFT code, 15 runs (109 atoms): 367 to 2,134 s each on 4 vCPUs (AMD EPYC 9755).", "relaxations of the film with the guest taken out, in r²SCAN at the searches' cutoff, in our DFT code, 6 runs (108 atoms): 190 to 862 s each on 4 vCPUs (AMD EPYC 9755).", "single points in r²SCAN, with the search for lower states, in our DFT code, 5 runs (108 atoms): 92 to 240 s each on 8 vCPUs (AMD EPYC 9755).", "single points in r²SCAN, then r²SCAN+rVV10, then PBEsol, with the search for lower states, in our DFT code, 18 runs (108 to 109 atoms): 161 to 734 s each on 8 vCPUs (AMD EPYC, AMD EPYC 9755).", "single points in HSE06, then DD-PBE0, with the search for lower states, in our DFT code, 3 runs (108 atoms): 18 to 23 s each on one H200.", "single points in HSE06, then DD-PBE0, with the search for lower states, in our DFT code, 15 runs (109 atoms): 21 to 55 s each on one H100.", "the free atom in r²SCAN, in our DFT code (1 atoms): 50 s on 8 vCPUs (AMD EPYC).", "the free atom in r²SCAN+rVV10, in our DFT code (1 atoms): 84 s on 8 vCPUs (AMD EPYC).", "the free atom in PBEsol, in our DFT code (1 atoms): 26 s on 8 vCPUs (AMD EPYC).", "the free atom in HSE06, in our DFT code (1 atoms): 40 s on 8 vCPUs (AMD EPYC).", "the free atom in DD-PBE0, in our DFT code (1 atoms): 57 s on 8 vCPUs (AMD EPYC 9755).", "the guest's own crystal, relaxed in r²SCAN, in our DFT code (2 atoms): 26 s on 8 vCPUs (AMD EPYC).", "the guest's own crystal, relaxed in r²SCAN+rVV10, in our DFT code (2 atoms): 35 s on 8 vCPUs (AMD EPYC).", "the guest's own crystal, relaxed in PBEsol, in our DFT code (2 atoms): 16 s on 8 vCPUs (AMD EPYC)."]}